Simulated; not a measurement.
{"formula": "Sr2EuV2O8", "space_group": "R-3m", "property": "band gap", "method": {"name": "HSE06, without phonons or spin–orbit coupling", "program": "our DFT code", "known_error": "In our tests on three rock-salt chalcogenides of divalent europium, HSE06's gap was 1 to 1.5 eV narrower than the measured one, and we have no test on its other compounds."}, "notes": ["With divalent europium this gap depends on the code: VASP's is usually about 0.3 eV narrower than our DFT code's.", "HSE06 with spin–orbit coupling isn't set up here for magnets.", "Coordinates of k are in the reciprocal axes of the conventional cell.", "The remaining notes are on the crystal's structure and ground state.", "r²SCAN can make the volume of a compound of divalent Eu 5% too small.", "r²SCAN puts europium's filled 4f states too high, so the real gap may be much wider than r²SCAN's.", "r²SCAN can choose the wrong magnetic order, or give one to a crystal that really has none."], "caution": "The crystal's structure or ground state is in some doubt; see the notes after the results.", "values": {"band_gap_eV": 1.65, "gap_type": "direct", "valence_top_at": "zone-boundary point k = (0.5, 0, 0.5)", "conduction_bottom_at": "zone-boundary point k = (0.5, 0, 0.5)", "least_direct_gap_eV": 1.65, "band_gap_with_spin_orbit_eV": null}, "structure": {"cell": {"a": 5.6, "c": 20.042}, "sites": [["Sr", "6c", 0, 0, 0.2013], ["Eu", "3a", 0, 0, 0], ["V", "6c", 0, 0, 0.4052], ["O", "6c", 0, 0, 0.3206], ["O", "18h", 0.1665, 0.8335, 0.1005]], "relaxed_in": "r²SCAN", "starting_structure": "a calculated one from the Open Quantum Materials Database"}, "ground_state": {"method": "r²SCAN", "program": "our DFT code", "energy_above_hull_meV_per_atom": 16, "band_gap_eV": 0.21, "magnetic_order": "ferromagnetic", "kind_of_order_is_decided_in_this_method": false}, "notes_on_the_results": {"notes": ["Both edges belong to the majority spin.", "The remaining notes are on the crystal's structure and ground state.", "The magnetic order is undecided, since the lowest states are too close to rank with confidence.", "The gap depends on the order: in r²SCAN and on the same k-points, another state, with opposed spins and no net moment, has a gap that is 0.05 eV wider."]}, "run_times": {"this_property": ["Our DFT code, HSE06 single point with band energies (13 atoms, 49 k-points, bands at 4 k-points, spin-polarised): 49 s on 16 vCPUs (Intel Xeon)."]}}